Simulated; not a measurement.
{"formula": "Ba2Au6GaBi", "space_group": "C2/m", "property": "Mössbauer parameters", "of": {"nucleus": "197Au"}, "method": {"name": "r²SCAN", "program": "dft", "known_error": "Those of linear gold(I) were 11 to 38% too small, and those of square-planar gold(III) up to 1.9 mm/s off, most of all where the measured one is near zero."}, "notes": ["Spin–orbit coupling is left out, which can move the gradients at and beside Au and Bi. In our tests it moved some heavy elements' by next to nothing, and Bi's in Bi₂Se₃ by over half.", "The line was fitted to shifts from −1.47 to +2.45 mm/s, so one outside that range may be further off."], "values": {"sites": {"Au1": {"isomer_shift_mm_per_s": null, "quadrupole_splitting_mm_per_s": -2.1, "Vzz_1e21_V_per_m2": -19.8, "asymmetry": 0.08, "Vzz_axis": "at 30° to its shortest bond (to Ga)"}, "Au2": {"isomer_shift_mm_per_s": null, "quadrupole_splitting_mm_per_s": -1.78, "Vzz_1e21_V_per_m2": -16.8, "asymmetry": 0.11, "Vzz_axis": "at 34° to its shortest bond (to Ga)"}}}, "structure": {"cell": {"a": 13.164, "b": 5.758, "c": 9.323, "beta": 131.52}, "sites": [["Ba", "4i", 0.2415, 0, 0.7025], ["Au", "4i", 0.2451, 0, 0.0955], ["Au", "8j", 0.0112, 0.2535, 0.7868], ["Ga", "2a", 0, 0, 0], ["Bi", "2d", 0, 0.5, 0.5]], "relaxed_in": "r²SCAN", "starting_structure": "a calculated one from the Alexandria database"}, "ground_state": {"method": "r²SCAN", "program": "dft", "energy_above_hull_meV_per_atom": 121, "magnetic_order": "none"}, "notes_on_the_results": {"notes": ["The parameters are for atoms at rest. Velocities are for the γ ray of 77.3 keV. The splitting has the sign of eQVzz, for the ground level's tabulated quadrupole moment Q of +547 mb (Stone, IAEA, INDC(NDS)-0833, 2021). A site's number counts its element's sites in the structure's order.", "At Au1 the isomer shift comes out as +3.59 mm/s.", "At Au2 the isomer shift comes out as +3.29 mm/s.", "By Löwdin's projections in the DFT code, Au1's d orbitals hold 9.73 electrons, and dxy + dx²−y² − (dxz + dyz)/2 − dz² is +0.04, with z along the axis of Vzz; Au2's d orbitals hold 9.70 electrons, and dxy + dx²−y² − (dxz + dyz)/2 − dz² is +0.05, with z along the axis of Vzz. These counts move charge from anions to cations, so they compare only between sites with like neighbours, and to about 0.03 electron. A positive imbalance makes Vzz more positive, but uneven p orbitals, which aren't counted, often outweigh it.", "The isomer shift is against a source in Pt, from the density at the nucleus by a straight line that is fitted to the measured shifts of 12 sites. It misses those by nearly a fifth of their range, so the shift isn't given as a value."]}, "run_times": {"this_property": ["r²SCAN single point with electric field gradients (10 atoms, 1,568 k-points): 2.1 min on 16 vCPUs (Intel Xeon).", "r²SCAN single point with electric field gradients on a coarser k-mesh as a check (10 atoms, 768 k-points): 60 s on 16 vCPUs (Intel Xeon).", "r²SCAN single point (10 atoms, 360 k-points): 28 s on 16 vCPUs (Intel Xeon).", "Together these used 58 vCPU-minutes."]}}